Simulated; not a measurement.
{"material": "amorphous SiO₂/largely crystalline HfO₂ with an oxide layer of 75% Sr and 25% Al", "family": "dipole layers between amorphous silica and largely crystalline hafnia", "design": {"dopant": "Al", "codopant": "Sr", "share": 75}, "added_cations_1e14_per_cm2": {"Al": 1.81, "Sr": 5.44}, "method": "Learned potentials made this structure. NEP89 quenched the two films, and PET-MAD relaxed them, and then, with every mass set to 25 u, melted the middle of the stack at 5000 K, held it at 3200 K for 4.5 ps, cooled it to 1400 K in 9 ps and then to 100 K, and relaxed it. r²SCAN at 500 eV (PAW, Γ point, dipole correction) then relaxed it for up to 12 steps, towards 0.12 eV/Å. Atoms tagged 0 stayed where the potentials put them, and those tagged 2 moved as one body. The undoped stacks' and crystalline oxides' values were calculated beforehand in the DFT code, with the same PAW files. A threshold shift is the vacuum step of a blank, which is the same stack with a layer of HfO₂, less this stack's.", "check_against_measurements": "This method missed its check: for six elements, differences between mean shifts were 0.32 V off, where 0.25 was allowed and predicting no change gives 0.44. That supports a large change's direction, and not its size. The other quantities are unchecked. Measured with Al alone, in other stacks: +40 mV for each 10¹⁴/cm² (Suarez-Segovia et al., IEEE Electron Device Letters), and +0.12 V for 0.56 nm of its oxide (Zheng et al., IEEE Transactions on Electron Devices, 2022). Measured with Sr alone, in other stacks: the most negative of five caps of unknown dose (Kirsch et al., Applied Physics Letters, 2008), whose shifts were 0.25 to 0.6 V in size (Sivasubramani et al., VLSI Symposium 2007).", "limits": "There is no silicon channel, gate metal or fixed charge, and the layer was put at the interface by hand. The potentials have no explicit long-range electrostatics. PET-MAD's energies favour large dipoles more than r²SCAN's do, so it probably exaggerates differences between layers. The slab's free faces can set its gap. The melt's height is fixed by an assumed volume for each oxide, which the added thickness mostly repeats.", "note": "This is one small glass. Its step scatters from glass to glass by 0.6 to 1.2 V, depending on the layer, so only the mean of many is a prediction. A state's shares are as the DFT code divides it among the atoms, and another division would give other shares.", "zero_of_the_shifts": "The blank only adds HfO₂ to HfO₂, which should shift nothing, yet its vacuum step lies 0.26 ± 0.05 V from that of the stack with no layer, for an unknown cause. So the zero of these shifts is unsure by about that much, and those from the blank were mostly more negative than the measured ones.", "threshold_shift_of_all_cells_V": {"mean": -0.864, "standard_error": 0.083, "cells": 128, "mean_from_the_stack_with_no_layer": -0.599}, "r2SCAN": {"vacuum_step_hafnia_less_silica_eV": -0.044, "slab_gap_eV": 3.834, "highest_filled_state_shares": {"O": 0.94, "Si": 0.0, "Hf": 0.05, "Sr": 0.01, "Al": 0.0}, "lowest_empty_state_shares": {"O": 0.69, "Si": 0.19, "Hf": 0.03, "Sr": 0.09, "Al": 0.01}, "threshold_shift_V": -1.5, "largest_force_left_eV_per_angstrom": 0.14, "dopants": {"Al": {"effective_coordination_number": 4.29, "oxygen_bond_angstrom": 1.823, "share_of_its_oxygens_on_Si": 0.25, "share_of_its_oxygens_on_Hf": 0.75}, "Sr": {"effective_coordination_number": 5.15, "oxygen_bond_angstrom": 2.506, "share_of_its_oxygens_on_Si": 0.56, "share_of_its_oxygens_on_Hf": 0.48}}, "Si_O_Si_bridges": 43, "oxygens_on_one_Si": 10, "O_O_bonds": 0}, "structure_from_the_learned_potentials": {"cell_angstrom": [10.5, 10.5, 29.0], "elements": "O Si Si Si O O O Si O O O O O O O Si O O Si Si O O Si O O Si O O Si O Si O Si O Si O O O Si O O O O O Si Si O O O Si O O O O Si O O Si O O O O O Si O Si O Si Si Si O O O O O Hf O Hf O O Hf Hf Hf Hf Hf O O O Hf O O O O Hf O Hf O O O O O O O O O O O O O Hf O Hf Hf O Hf Hf O O O O Hf Hf O O O Hf O O Hf O Hf Hf Hf O O O Hf O O O O Hf O O O Sr Sr Al O Sr O Sr O O O Sr Al O O O Sr", "tags": "11101010011010101100010010001110100001111110111101101010100001010011101011112111111121212122222122121222122212212221111121112221112222112212212111111111111111111", "positions_angstrom": [[9.043, 6.595, 12.884], [6.543, 9.325, 10.571], [2.381, 6.595, 13.235], [6.634, 8.382, 7.517], [8.856, 4.031, 12.501], [3.826, 2.789, 8.832], [8.056, 9.496, 11.206], [9.465, 2.589, 8.284], [0.504, 2.255, 7.82], [5.766, 8.064, 11.219], [0.084, 7.775, 11.043], [0.215, 10.23, 7.778], [3.784, 10.102, 13.008], [9.564, 5.928, 6.097], [5.783, 0.183, 11.069], [0.152, 10.073, 6.143], [0.692, 3.1, 11.488], [6.814, 5.385, 11.588], [8.408, 1.641, 5.848], [4.251, 2.934, 7.292], [5.741, 6.997, 7.518], [5.352, 1.832, 13.084], [5.97, 5.375, 7.439], [7.142, 5.053, 6.376], [4.612, 6.022, 10.19], [5.689, 0.572, 6.11], [8.088, 7.968, 6.973], [10.138, 7.206, 8.408], [10.495, 1.821, 10.877], [1.537, 5.284, 12.708], [5.832, 5.01, 10.363], [8.391, 1.663, 7.482], [3.909, 2.864, 10.422], [6.766, 9.087, 8.959], [2.854, 0.858, 6.155], [1.548, 0.157, 5.483], [4.211, 0.313, 5.44], [1.09, 0.932, 10.01], [10.278, 6.584, 9.896], [7.119, 4.104, 15.378], [5.385, 3.475, 10.758], [9.655, 9.114, 13.261], [2.956, 4.034, 10.926], [4.683, 4.481, 6.993], [10.187, 7.697, 12.656], [4.274, 7.512, 10.761], [6.662, 5.238, 17.923], [9.286, 2.278, 9.874], [3.076, 2.492, 6.23], [8.43, 5.413, 11.892], [0.939, 5.456, 10.1], [6.43, 4.784, 8.875], [8.924, 5.872, 10.386], [9.149, 4.119, 7.888], [6.661, 5.362, 16.208], [2.651, 0.53, 7.766], [3.519, 8.55, 9.86], [9.586, 7.378, 6.874], [9.504, 0.503, 5.449], [8.792, 3.213, 5.449], [6.974, 1.133, 5.259], [3.596, 1.462, 11.148], [6.045, 9.573, 6.604], [4.641, 0.701, 12.244], [5.433, 1.809, 7.146], [8.686, 4.574, 6.394], [9.922, 0.774, 11.931], [8.742, 10.227, 12.493], [1.492, 4.499, 11.3], [1.196, 0.878, 8.399], [7.817, 0.546, 13.446], [10.424, 8.464, 5.977], [8.381, 2.652, 20.066], [3.182, 0.047, 18.222], [1.478, 5.106, 19.624], [8.27, 6.807, 18.192], [10.153, 1.203, 21.926], [3.138, 3.948, 19.578], [4.866, 7.738, 20.099], [4.911, 5.051, 19.836], [5.009, 1.204, 18.482], [10.09, 4.259, 19.624], [10.342, 9.0, 19.362], [6.547, 9.086, 19.65], [6.653, 4.982, 23.314], [10.098, 5.925, 18.184], [4.905, 8.934, 23.679], [4.895, 2.528, 20.065], [4.905, 7.566, 22.208], [6.557, 2.638, 18.042], [3.149, 3.732, 21.729], [6.653, 6.45, 21.92], [10.157, 3.732, 21.732], [10.153, 4.981, 23.317], [3.151, 1.203, 21.923], [8.448, 1.661, 18.116], [4.9, 3.685, 23.679], [1.406, 8.931, 23.68], [7.968, 6.372, 16.179], [10.152, 6.451, 21.924], [4.881, 10.235, 19.908], [1.405, 3.684, 23.691], [1.402, 0.874, 23.741], [8.403, 0.877, 23.74], [6.946, 0.203, 18.533], [8.4, 6.129, 23.738], [6.66, 3.73, 21.731], [4.904, 0.875, 23.733], [1.656, 1.097, 16.366], [4.904, 2.316, 22.208], [6.661, 8.979, 21.725], [1.454, 1.197, 18.522], [1.402, 7.566, 22.206], [1.402, 6.128, 23.738], [8.404, 7.568, 22.206], [1.556, 6.564, 18.017], [8.628, 1.39, 16.229], [9.054, 8.559, 17.761], [9.984, 3.137, 17.981], [1.422, 7.721, 20.035], [10.153, 10.228, 23.312], [3.109, 9.081, 19.606], [3.157, 2.559, 18.081], [3.434, 7.808, 17.938], [3.155, 6.452, 21.924], [6.656, 10.231, 23.31], [10.155, 8.98, 21.724], [10.018, 0.392, 18.511], [6.681, 3.938, 19.628], [8.412, 8.045, 20.071], [1.402, 2.319, 22.215], [8.405, 2.32, 22.213], [3.152, 10.227, 23.31], [8.408, 3.686, 23.69], [1.418, 2.584, 20.033], [8.292, 5.243, 19.796], [3.152, 4.98, 23.315], [6.657, 1.202, 21.921], [6.417, 7.844, 18.096], [4.905, 6.128, 23.741], [8.407, 8.934, 23.682], [4.914, 6.468, 18.375], [3.152, 8.979, 21.724], [4.568, 1.103, 16.388], [1.113, 7.664, 13.448], [9.948, 9.929, 16.015], [7.29, 2.385, 11.854], [3.113, 2.17, 16.284], [1.043, 8.582, 17.661], [2.108, 9.545, 11.404], [3.303, 5.251, 17.858], [3.231, 9.441, 15.986], [1.435, 10.27, 19.951], [3.261, 7.235, 12.039], [5.116, 5.913, 16.173], [9.795, 4.482, 15.766], [3.255, 5.271, 15.879], [3.241, 6.482, 14.536], [1.462, 5.732, 16.229], [3.241, 3.61, 15.405], [6.499, 1.853, 15.173]]}, "structure_after_r2SCAN": {"cell_angstrom": [10.5, 10.5, 29.0], "elements": "O Si Si Si O O O Si O O O O O O O Si O O Si Si O O Si O O Si O O Si O Si O Si O Si O O O Si O O O O O Si Si O O O Si O O O O Si O O Si O O O O O Si O Si O Si Si Si O O O O O Hf O Hf O O Hf Hf Hf Hf Hf O O O Hf O O O O Hf O Hf O O O O O O O O O O O O O Hf O Hf Hf O Hf Hf O O O O Hf Hf O O O Hf O O Hf O Hf Hf Hf O O O Hf O O O O Hf O O O Sr Sr Al O Sr O Sr O O O Sr Al O O O Sr", "tags": "11101010011010101100010010001110100001111110111101101010100001010011101011112111111121212122222122121222122212212221111121112221112222112212212111111111111111111", "positions_angstrom": [[9.035, 6.762, 12.834], [6.633, 9.316, 10.573], [2.374, 6.46, 13.251], [6.634, 8.382, 7.517], [9.062, 4.169, 12.906], [3.826, 2.789, 8.832], [8.179, 9.508, 11.113], [9.465, 2.589, 8.284], [0.504, 2.255, 7.82], [5.923, 8.034, 11.281], [0.217, 7.738, 10.997], [0.215, 10.23, 7.778], [3.866, 9.853, 12.767], [9.564, 5.928, 6.097], [5.855, 0.155, 11.026], [0.152, 10.073, 6.143], [0.658, 3.206, 11.278], [7.05, 5.188, 11.581], [8.408, 1.641, 5.848], [4.251, 2.934, 7.292], [5.741, 6.997, 7.518], [5.119, 1.661, 13.154], [5.97, 5.375, 7.439], [7.142, 5.053, 6.376], [4.762, 5.932, 10.417], [5.689, 0.572, 6.11], [8.088, 7.968, 6.973], [10.138, 7.206, 8.408], [10.458, 1.865, 10.834], [1.474, 5.327, 12.503], [5.959, 4.891, 10.413], [8.391, 1.663, 7.482], [4.001, 2.789, 10.422], [6.766, 9.087, 8.959], [2.854, 0.858, 6.155], [1.548, 0.157, 5.483], [4.211, 0.313, 5.44], [1.054, 0.922, 10.004], [10.443, 6.538, 9.856], [6.754, 3.208, 15.186], [5.498, 3.354, 10.784], [9.785, 9.201, 13.138], [3.061, 3.947, 10.991], [4.683, 4.481, 6.993], [10.272, 7.753, 12.596], [4.416, 7.436, 10.946], [6.304, 4.298, 17.804], [9.242, 2.268, 9.846], [3.076, 2.492, 6.23], [8.64, 5.391, 12.002], [1.203, 5.5, 9.884], [6.43, 4.784, 8.875], [9.238, 5.668, 10.491], [9.149, 4.119, 7.888], [6.31, 4.433, 16.108], [2.651, 0.53, 7.766], [3.606, 8.354, 9.964], [9.586, 7.378, 6.874], [9.504, 0.503, 5.449], [8.792, 3.213, 5.449], [6.974, 1.133, 5.259], [3.634, 1.348, 11.022], [6.045, 9.573, 6.604], [4.655, 0.566, 12.125], [5.433, 1.809, 7.146], [8.686, 4.574, 6.394], [9.924, 0.918, 11.983], [8.779, 10.297, 12.411], [1.594, 4.508, 11.13], [1.196, 0.878, 8.399], [7.744, 0.479, 13.342], [10.424, 8.464, 5.977], [7.988, 1.746, 19.974], [2.759, -0.765, 18.197], [1.092, 4.242, 19.55], [7.928, 5.873, 18.115], [9.757, 0.31, 21.845], [2.753, 3.098, 19.513], [4.492, 6.838, 20.013], [4.548, 4.163, 19.733], [4.6, 0.325, 18.425], [9.74, 3.316, 19.525], [9.948, 8.128, 19.334], [6.147, 8.171, 19.575], [6.257, 4.089, 23.233], [9.746, 4.925, 18.003], [4.509, 8.041, 23.598], [4.501, 1.643, 19.978], [4.509, 6.673, 22.127], [6.17, 1.731, 17.938], [2.753, 2.839, 21.648], [6.257, 5.557, 21.839], [9.761, 2.839, 21.65], [9.757, 4.088, 23.236], [2.755, 0.31, 21.842], [8.052, 0.734, 18.044], [4.504, 2.792, 23.598], [1.01, 8.038, 23.599], [7.606, 5.447, 16.074], [9.756, 5.558, 21.843], [4.481, 9.335, 19.818], [1.009, 2.791, 23.61], [1.006, -0.019, 23.66], [8.007, -0.016, 23.659], [6.552, -0.699, 18.493], [8.004, 5.236, 23.657], [6.264, 2.837, 21.65], [4.508, -0.018, 23.652], [1.237, 0.282, 16.316], [4.508, 1.423, 22.126], [6.265, 8.086, 21.644], [1.0, 0.368, 18.458], [1.006, 6.673, 22.125], [1.006, 5.234, 23.657], [8.008, 6.675, 22.125], [1.176, 5.721, 17.963], [8.165, 0.314, 16.188], [8.774, 7.574, 17.675], [9.696, 2.119, 17.921], [1.017, 6.834, 19.951], [9.757, 9.335, 23.23], [2.693, 8.232, 19.537], [2.728, 1.741, 18.011], [3.085, 6.955, 17.883], [2.759, 5.559, 21.843], [6.26, 9.338, 23.229], [9.759, 8.087, 21.643], [9.595, -0.534, 18.457], [6.309, 3.033, 19.538], [8.022, 7.146, 19.979], [1.006, 1.426, 22.134], [8.009, 1.427, 22.132], [2.756, 9.334, 23.229], [8.012, 2.793, 23.609], [1.013, 1.733, 19.975], [7.936, 4.328, 19.688], [2.756, 4.087, 23.234], [6.261, 0.309, 21.84], [6.08, 6.921, 18.011], [4.509, 5.235, 23.66], [8.011, 8.041, 23.6], [4.551, 5.589, 18.29], [2.756, 8.086, 21.642], [4.103, 0.279, 16.332], [1.163, 7.626, 13.463], [9.651, 9.037, 15.985], [7.095, 2.77, 12.745], [2.676, 1.386, 16.221], [0.737, 7.773, 17.634], [2.143, 9.514, 11.288], [2.899, 4.43, 17.77], [2.734, 8.586, 16.05], [1.02, 9.418, 19.897], [3.455, 7.13, 12.263], [4.765, 4.976, 16.059], [9.615, 3.871, 15.588], [2.895, 4.547, 15.778], [2.986, 6.048, 14.633], [1.141, 5.089, 16.08], [2.738, 2.861, 15.353], [6.083, 0.863, 15.191]]}, "run_times": ["melt and quench of 2 cells with the learned potential PET-MAD, 64 runs (161 atoms): 2,512 to 5,317 s each on 4 vCPUs (AMD EPYC, Intel Xeon).", "r²SCAN relaxation, 128 runs (161 atoms): 124 to 1,238 s each on 16 vCPUs (AMD EPYC, Intel Xeon).", "HSE06 single point, 4 runs (161 atoms): 548 to 778 s each on 16 vCPUs (AMD EPYC, Intel Xeon)."]}